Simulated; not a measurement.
{"formula": "La2YNi2B2N3", "space_group": "I4/mmm", "property": "orbital make-up of the electronic states", "method": {"name": "r²SCAN, with Löwdin's projections of the states", "program": "our DFT code", "known_error": "In our tests on 61 crystals, our DFT code and VASP agreed within 0.05 eV on a centre and 1 point on a share nine times in ten, but another choice of orbitals often changes a share by 10 to 60% of itself, and typically moves a centre by 0.1 eV, or by 0.3 for an early metal's d and 0.7 for a metal's p."}, "notes": ["Our DFT code projects the states on free atoms' orbitals, made orthogonal by Löwdin's method, and our own script averages over energy, so counts and shares are approximate.", "A shell's centre is the mean energy of the middle 80% of its filled states, over all its element's atoms, and its marks are the means around their 10% and 90% points. Its count includes its share of the bonds, so a formally empty shell has one too.", "What a shell has below the lowest energy that is counted, as in the 2s bands of N, O and F, is left out, so its count can be short.", "Energies are from the Fermi level, and states are counted down to −12 eV. A shell may have gaps between its marks, so its centre is a mean and needn't be a level. Weight in a distant band can pull a mark far out, and the centre too.", "Densities of states are of both spins, and are converged to about 5%, except beside narrow peaks and in dips. Those at the Fermi level are averaged over about 0.1 eV, so beside a steep edge they take in its tail.", "The rest of the states lies in shells that aren't named, such as most elements' outer s, or in no orbital, as between the atoms. Most metals' empty p shells aren't projected on, so their neighbours' counts and shares take in part of that weight.", "The d shells of La and Y are wide enough to take in part of the neighbours' states, so their weight in the filled states and at the Fermi level can be too high.", "The f shell of La is empty in the free atom, so its count is mixed in from other states, and its weight in the filled states and at the Fermi level depends much on the projection."], "values": {"filled_shells": {"La 5d": {"electrons_per_atom": 1.7, "centre_eV": -3.4, "lower_mark_eV": -6.8, "upper_mark_eV": -0.5}, "La 4f": {"electrons_per_atom": 0.2, "centre_eV": -2.78, "lower_mark_eV": -5.8, "upper_mark_eV": -0.5}, "Y 4d": {"electrons_per_atom": 1.4, "centre_eV": -3.0, "lower_mark_eV": -5.5, "upper_mark_eV": -0.9}, "Ni 3d": {"electrons_per_atom": 8.7, "centre_eV": -2.49, "lower_mark_eV": -4.3, "upper_mark_eV": -1.5}, "B 2p": {"electrons_per_atom": 2.2, "centre_eV": -4.39, "lower_mark_eV": -6.4, "upper_mark_eV": -1.1}, "N 2p": {"electrons_per_atom": 4.0, "centre_eV": -3.71, "lower_mark_eV": -6.3, "upper_mark_eV": -2.1}}, "states_at_the_fermi_level_per_eV_per_atom": 0.48, "mean_states_per_eV_per_atom_in_ranges_from_the_fermi_level": {"−1.5 to 0 eV": 0.23, "−0.3 to 0 eV": 0.37, "0 to 0.3 eV": 0.49, "0 to 1.5 eV": 0.35}, "shares_at_the_fermi_level_percent": {"Ni 3d": 32, "La 5d": 21, "B 2p": 16, "N 2p": 9, "Y 4d": 6, "La 4f": 3, "the rest": 12}, "states_at_the_fermi_level_per_eV_per_atom_of_its_element": {"La 5d": 0.49, "La 4f": 0.078, "Y 4d": 0.31, "Ni 3d": 0.75, "B 2p": 0.38, "N 2p": 0.15}}, "structure": {"cell": {"a": 3.662, "c": 19.947}, "sites": [["La", "4e", 0, 0, 0.3737], ["Y", "2a", 0, 0, 0], ["Ni", "4d", 0, 0.5, 0.25], ["B", "4e", 0, 0, 0.193], ["N", "2b", 0, 0, 0.5], ["N", "4e", 0, 0, 0.1201]], "relaxed_in": "r²SCAN", "starting_structure": "a calculated one from the Open Quantum Materials Database"}, "ground_state": {"method": "r²SCAN", "program": "our DFT code", "energy_above_hull_meV_per_atom": 47, "magnetic_order": "none"}, "notes_on_the_results": {"notes": ["Within 1.5 eV of the Fermi level the density of states, per eV and atom and averaged over about 0.1 eV, is highest (0.51) at +0.10 eV. It stays above half of that from −0.28 to +1.08 eV. Within 1.5 eV of the Fermi level it is lowest (0.16) at −1.05 eV."]}, "run_times": {"this_property": ["Our DFT code, r²SCAN single point with density of states (10 atoms, 10×10×10 k-mesh, 18×18×18 k-mesh for the density of states): 33 s on 16 vCPUs (AMD EPYC)."]}}